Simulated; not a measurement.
{"formula": "Sr2FeScAsO3", "space_group": "P4/nmm", "property": "orbital make-up of the electronic states", "method": {"name": "r²SCAN, with Löwdin's projections of the states", "program": "our DFT code", "known_error": "In our tests on 61 crystals, our DFT code and VASP agreed within 0.05 eV on a centre and 1 point on a share nine times in ten, but another choice of orbitals often changes a share by 10 to 60% of itself, and typically moves a centre by 0.1 eV, or by 0.3 for an early metal's d and 0.7 for a metal's p."}, "notes": ["Our DFT code projects the states on free atoms' orbitals, made orthogonal by Löwdin's method, and our own script averages over energy, so counts and shares are approximate.", "A shell's centre is the mean energy of the middle 80% of its filled states, over all its element's atoms, and its marks are the means around their 10% and 90% points. Its count includes its share of the bonds, so a formally empty shell has one too.", "What a shell has below the lowest energy that is counted, as in the 2s bands of N, O and F, is left out, so its count can be short.", "Energies are from the valence-band top, and states are counted down to −12 eV, or −17 for As 4s. A shell may have gaps between its marks, so its centre is a mean and needn't be a level. Weight in a distant band can pull a mark far out, and the centre too.", "The shares of the highest filled and the lowest empty state are means over any states that are degenerate with them. Those within 0.3 eV can differ, since a flatter band nearby can outweigh that state.", "The rest of the states lies in shells that aren't named, such as most elements' outer s, or in no orbital, as between the atoms. Most metals' empty p shells aren't projected on, so their neighbours' counts and shares take in part of that weight.", "The empty d shell of Sr is projected on for the shares, and not for the counts.", "The d shells of Sr and Sc are wide enough to take in part of the neighbours' states, so their weight in the filled states can be too high.", "The remaining notes are on the crystal's structure and ground state.", "In square sheets of Fe in tetrahedra, r²SCAN gives moments that are too large, and often a gap. Real crystals with such sheets are mostly metals, with smaller moments or, as in FeSe and LiFeAs, no magnetic order.", "r²SCAN can choose the wrong magnetic order, or give one to a crystal that really has none."], "caution": "The crystal's structure or ground state is in some doubt; see the notes after the results.", "structure": {"origin_choice": 2, "cell": {"a": 4.063, "c": 15.862}, "sites": [["Sr", "2c", 0.25, 0.25, 0.191], ["Sr", "2c", 0.25, 0.25, 0.4147], ["Fe", "2a", 0.75, 0.25, 0], ["Sc", "2c", 0.25, 0.25, 0.6907], ["As", "2c", 0.25, 0.25, 0.9126], ["O", "2c", 0.25, 0.25, 0.5661], ["O", "4f", 0.75, 0.25, 0.2889]], "relaxed_in": "r²SCAN", "starting_structure": "a calculated one from the Materials Project"}, "values": {"filled_shells": {"Fe 3d": {"electrons_per_atom": 6.7, "centre_eV": -2.87, "lower_mark_eV": -4.6, "upper_mark_eV": -0.6}, "Sc 3d": {"electrons_per_atom": 1.3, "centre_eV": -4.33, "lower_mark_eV": -5.1, "upper_mark_eV": -3.4}, "As 4s": {"electrons_per_atom": 1.7, "centre_eV": -11.28, "lower_mark_eV": -11.9, "upper_mark_eV": -8.2}, "As 4p": {"electrons_per_atom": 4.4, "centre_eV": -3.18, "lower_mark_eV": -5.1, "upper_mark_eV": -1.1}, "O 2p": {"electrons_per_atom": 5.2, "centre_eV": -3.82, "lower_mark_eV": -4.9, "upper_mark_eV": -2.8}}, "shares_within_0.3_eV_of_the_valence_band_top_percent": {"Fe 3d": 71, "As 4p": 13, "Sr 4d": 6, "As 4s": 1, "O 2p": 1, "the rest": 8}, "shares_within_0.3_eV_of_the_conduction_band_bottom_percent": {"Fe 3d": 70, "Sr 4d": 9, "As 4p": 8, "O 2p": 2, "Sc 3d": 1, "the rest": 11}, "shares_of_the_highest_filled_state_percent": {"Fe 3d": 52, "As 4p": 29, "Sr 4d": 7, "As 4s": 2, "O 2p": 2, "Sc 3d": 1, "the rest": 7}, "shares_of_the_lowest_empty_state_percent": {"Fe 3d": 78, "Sr 4d": 6, "O 2p": 1, "the rest": 16}}, "ground_state": {"method": "r²SCAN", "program": "our DFT code", "energy_above_hull_meV_per_atom": 0, "magnetic_order": "antiferromagnetic"}, "notes_on_the_results": {"notes": ["The remaining notes are on the crystal's structure and ground state.", "In its magnetic order, a distortion strains the crystal by up to 0.5%, which is averaged out in the structure that is given."]}, "run_times": {"this_property": ["Our DFT code, r²SCAN single point with density of states, 2 runs (32 atoms, 75 k-points, 400-point k-mesh for the density of states, spin-polarised): 3.9 to 4.3 min each on 16 vCPUs (AMD EPYC).", "Of these, the runs added for the analysis of the shells (methods run: r²SCAN) used 69 vCPU-minutes.", "Of these, the runs added for the analysis of the band edges (methods run: r²SCAN) used 62 vCPU-minutes.", "A calculation may also rest on runs that weren't added for it."]}}